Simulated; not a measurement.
{"material": "amorphous Si₅₀Al₃₇Ca₁₃ oxide", "family": "silicate glasses and oxynitrides", "design": {"base": "Si", "second": "Al", "second_percent": 37, "third": "Ca", "third_percent": 13, "fourth": null, "fourth_percent": 0, "nitrogen": 0}, "nominal_atomic_percent": {"Al": 13.78, "Ca": 4.84, "O": 62.76, "Si": 18.62}, "method": "One cell of this glass, which learned potentials quenched from the melt and DFT then relaxed. One cell's values scatter about the glass's. Springs kept the hot anions from pairing. So fast a quench leaves more disorder than a real glass has, and the composition may really crystallise or unmix. VASP then calculated the cells in r²SCAN+rVV10 at one k-point, without spin. A cell counts as relaxed if no force is over 0.15 eV/Å. A learned potential proposes how the ions follow a strain or a field, and directions in which it slides are pinned. That can leave one cell's modulus a fifth too high. The moduli are Voigt's averages, an upper bound. Neighbours are counted within 1.32 times the cation's usual distance to its three nearest anions, and their means are over the cations. The mean bond length averages each kind of bond's median. The formation energy is from the elements' crystals and molecules, whose runs had their own cutoff and k-meshes, with no correction. The electrons' responses are plain r²SCAN's. The spectrum is of independent electrons on a finer mesh, with the empty bands raised by HSE06's shift. Tauc's line is fitted where α is 30,000 to 200,000 per cm, and no gap is given where it ends well below the cells' lowest transitions. The index is at 633 nm, from ε∞ in a finite field, with that spectrum's dispersion.", "check_against_measurements": {"summary": "Against measurements on dense films and bulk glasses of oxides and oxynitrides, this method's mean error, and its root-mean-square error in a change, were: density 1% low and 5% (45 cases); Young's modulus 18% low and 21% (29 cases); index 1% high and 3% (34 cases); dielectric constant κ 3% low and 37% (76 cases); Tauc gap 13% low and 23% (31 cases, and 1 with no value). Over amorphous materials of all sorts, they were 1% high and 2% for 50 bond lengths, and 1% high and 13% for 53 coordination numbers. No formation energy or thermal conductivity was compared.", "properties": {"density": {"bar": "met", "least_change_taken_as_resolved": "12%"}, "Young's modulus": {"bar": "missed, with an error in a change of 21% (23% among films), against a bar of 11% and 64% for predicting no change", "least_change_taken_as_resolved": "26%"}, "refractive index": {"bar": "missed, with an error in a change of 4.1% among films, against a bar of 3.5% and 19% for predicting no change", "least_change_taken_as_resolved": "7%"}, "dielectric constant κ": {"bar": "missed, with an error in a change of 37% (45% among films), against a bar of 15% and 90% for predicting no change", "least_change_taken_as_resolved": "45%"}, "Tauc gap": {"bar": "missed, with an error in a change of 23%, against a bar of 9% and 39% for predicting no change", "least_change_taken_as_resolved": "26%"}, "mean bond length": {"bar": "missed, with an error in a change of 2.7% among films, against a bar of 2% and 22% for predicting no change", "least_change_taken_as_resolved": "4%"}, "mean coordination number": {"bar": "missed, with an error in a change of 13% (15% among films), against a bar of 10% and 69% for predicting no change", "least_change_taken_as_resolved": "17%"}}}, "atoms_in_the_cell": {"Al": 14, "Ca": 5, "O": 64, "Si": 19}, "density_g_per_cm3": 2.647, "youngs_modulus_gpa": 82.142, "mean_coordination": 4.421, "mean_bond_length_angstrom": 1.844, "formation_energy_ev_per_atom": -3.112, "static_dielectric_constant": 6.656, "refractive_index": 1.571, "tauc_gap_ev": 6.461, "bulk_modulus_gpa": 56.401, "shear_modulus_gpa": 32.667, "electronic_dielectric_constant": 2.436, "hse06_gap_between_levels_at_gamma_ev": 5.684, "failures": [], "structure_from_the_learned_potential": {"cubic_cell_side_angstrom": 11.06, "positions_angstrom": {"Al": [[10.44, 4.019, 4.203], [0.878, 1.788, 2.422], [7.586, 4.41, 5.019], [9.674, 9.313, 3.7], [0.944, 8.446, 5.816], [0.08, 1.67, 9.938], [4.205, 10.195, 4.951], [4.017, 7.193, 5.463], [0.356, 4.317, 9.128], [10.107, 3.579, 1.077], [5.016, 9.349, 9.837], [9.838, 10.723, 6.367], [3.9, 5.923, 2.56], [10.074, 6.955, 7.878]], "Ca": [[8.627, 1.277, 3.587], [7.064, 8.233, 6.077], [4.881, 3.561, 4.208], [5.674, 9.228, 1.928], [1.41, 10.123, 8.661]], "O": [[6.41, 1.791, 4.3], [8.121, 0.692, 9.978], [8.646, 9.287, 9.921], [2.525, 2.107, 2.301], [10.072, 1.354, 6.273], [8.604, 2.68, 1.203], [2.48, 10.203, 4.741], [6.266, 8.426, 9.044], [0.347, 9.031, 4.171], [6.333, 2.203, 10.853], [10.449, 5.736, 3.926], [4.243, 8.415, 0.031], [2.375, 3.673, 9.39], [6.014, 0.628, 8.602], [4.605, 0.088, 6.356], [5.451, 6.672, 2.062], [2.478, 7.741, 6.1], [8.734, 3.443, 7.24], [2.798, 6.798, 1.577], [10.963, 3.245, 2.631], [4.71, 10.834, 3.405], [3.741, 2.339, 11.031], [9.689, 5.177, 0.746], [9.03, 10.43, 4.837], [0.102, 1.023, 0.933], [0.303, 9.75, 10.882], [5.79, 10.566, 10.89], [7.984, 6.758, 1.897], [8.379, 5.855, 5.689], [6.724, 4.913, 3.53], [6.76, 4.593, 0.899], [0.019, 3.735, 5.81], [1.76, 7.792, 10.504], [8.867, 7.887, 4.274], [10.426, 0.267, 9.162], [1.501, 10.122, 2.093], [0.026, 3.315, 10.668], [3.882, 10.158, 8.729], [6.088, 4.188, 6.026], [10.889, 8.01, 8.989], [8.595, 10.376, 7.569], [0.284, 9.807, 6.735], [10.29, 7.577, 0.603], [4.179, 4.837, 7.88], [8.828, 3.386, 4.376], [10.632, 7.174, 6.18], [6.93, 5.18, 8.234], [0.488, 0.692, 3.731], [3.86, 5.873, 4.293], [9.883, 10.012, 2.11], [7.025, 0.031, 2.397], [8.089, 6.841, 10.381], [1.743, 1.131, 9.757], [5.114, 2.038, 2.181], [1.428, 5.618, 8.518], [9.831, 5.302, 8.61], [8.223, 3.687, 9.892], [4.973, 8.62, 4.935], [8.42, 7.571, 7.877], [3.761, 1.733, 8.319], [3.568, 6.024, 10.12], [11.036, 2.792, 8.288], [3.94, 4.241, 2.041], [5.376, 6.691, 6.593]], "Si": [[4.57, 0.372, 7.911], [8.945, 10.672, 9.106], [6.74, 5.694, 2.118], [5.644, 5.221, 7.206], [8.358, 4.43, 8.48], [7.458, 3.289, 0.227], [5.86, 0.889, 3.092], [9.602, 6.612, 4.943], [2.958, 2.174, 9.644], [1.298, 10.337, 3.71], [10.24, 2.811, 6.828], [9.006, 6.582, 0.646], [6.522, 0.761, 10.153], [0.113, 10.458, 1.258], [2.947, 5.156, 8.903], [7.799, 8.033, 9.309], [3.128, 7.233, 0.087], [0.201, 8.161, 10.54], [3.796, 2.71, 1.543]]}}, "structure_relaxed_by_dft": {"cubic_cell_side_angstrom": 11.025, "positions_angstrom": {"Al": [[10.431, 4.012, 4.17], [0.876, 1.773, 2.403], [7.555, 4.361, 4.991], [9.62, 9.264, 3.68], [0.932, 8.402, 5.802], [0.078, 1.667, 9.903], [4.195, 10.155, 4.92], [4.012, 7.166, 5.451], [0.376, 4.304, 9.094], [10.08, 3.566, 1.079], [4.996, 9.324, 9.832], [9.8, 10.681, 6.352], [3.848, 5.902, 2.573], [10.034, 6.921, 7.835]], "Ca": [[8.603, 1.266, 3.621], [7.042, 8.268, 6.053], [4.811, 3.556, 4.226], [5.681, 9.199, 1.938], [1.417, 10.085, 8.635]], "O": [[6.392, 1.815, 4.312], [8.111, 0.693, 9.972], [8.623, 9.254, 9.886], [2.529, 2.05, 2.272], [10.056, 1.341, 6.222], [8.572, 2.678, 1.222], [2.475, 10.175, 4.711], [6.236, 8.41, 9.018], [0.333, 8.989, 4.158], [6.31, 2.215, 10.825], [10.421, 5.725, 3.885], [4.237, 8.393, 0.067], [2.362, 3.668, 9.356], [6.003, 0.653, 8.584], [4.611, 0.056, 6.337], [5.393, 6.655, 2.078], [2.482, 7.731, 6.094], [8.719, 3.407, 7.211], [2.739, 6.776, 1.594], [10.959, 3.242, 2.613], [4.7, 10.82, 3.391], [3.755, 2.335, 10.979], [9.622, 5.155, 0.784], [8.985, 10.37, 4.83], [0.083, 1.022, 0.92], [0.285, 9.724, 10.821], [5.774, 10.541, 10.874], [7.925, 6.781, 1.888], [8.366, 5.79, 5.677], [6.696, 4.89, 3.515], [6.724, 4.606, 0.884], [0.054, 3.721, 5.772], [1.774, 7.797, 10.451], [8.804, 7.849, 4.268], [10.399, 0.273, 9.103], [1.478, 10.081, 2.073], [0.025, 3.315, 10.63], [3.874, 10.136, 8.718], [6.066, 4.166, 6.005], [10.851, 7.972, 8.941], [8.536, 10.353, 7.538], [0.27, 9.762, 6.715], [10.27, 7.543, 0.599], [4.182, 4.836, 7.869], [8.825, 3.372, 4.351], [10.599, 7.138, 6.145], [6.923, 5.162, 8.206], [0.472, 0.688, 3.717], [3.822, 5.833, 4.307], [9.831, 9.958, 2.092], [7.026, 0.033, 2.422], [8.064, 6.811, 10.337], [1.741, 1.126, 9.738], [5.12, 2.053, 2.178], [1.433, 5.623, 8.494], [9.809, 5.276, 8.569], [8.214, 3.666, 9.864], [4.962, 8.58, 4.879], [8.388, 7.547, 7.831], [3.741, 1.736, 8.263], [3.566, 5.996, 10.128], [0.002, 2.78, 8.249], [3.893, 4.227, 2.039], [5.377, 6.683, 6.565]], "Si": [[4.567, 0.374, 7.887], [8.916, 10.643, 9.074], [6.695, 5.692, 2.114], [5.641, 5.212, 7.182], [8.342, 4.4, 8.448], [7.437, 3.295, 0.235], [5.857, 0.907, 3.097], [9.559, 6.574, 4.919], [2.953, 2.168, 9.604], [1.282, 10.295, 3.693], [10.228, 2.795, 6.789], [8.967, 6.569, 0.652], [6.51, 0.771, 10.14], [0.089, 10.418, 1.236], [2.951, 5.155, 8.888], [7.77, 8.003, 9.267], [3.116, 7.218, 0.112], [0.206, 8.13, 10.489], [3.794, 2.695, 1.532]]}}, "run_times": ["melt and quench on the learned potential PET-MAD-S 1.6 (with VASP's single points, to correct its pressure), 6 runs (102 atoms): 2,976 to 5,882 s each on 4 vCPUs (AMD EPYC, Intel Xeon).", "r²SCAN+rVV10 relaxation in VASP, 6 runs (102 atoms): 381 to 590 s each on 16 vCPUs (AMD EPYC).", "r²SCAN response to a field in VASP, 4 runs (102 atoms): 789 to 1,670 s each on 16 vCPUs (AMD EPYC, Intel Xeon).", "r²SCAN+rVV10 force constants in VASP, 4 runs (102 atoms): 416 to 805 s each on 16 vCPUs (AMD EPYC, Intel Xeon).", "r²SCAN+rVV10 elastic constants in VASP, 6 runs (102 atoms): 667 to 1,109 s each on 16 vCPUs (AMD EPYC, Intel Xeon).", "HSE06 levels in VASP, 4 runs (102 atoms): 122 to 230 s each on 16 vCPUs (AMD EPYC, Intel Xeon).", "r²SCAN optical spectrum in VASP, 4 runs (102 atoms): 314 to 631 s each on 16 vCPUs (AMD EPYC, Intel Xeon).", "r²SCAN response to a field in VASP (again, by damped steps, as the Born charges had missed their sum rule) (102 atoms): 2,057 s on 16 vCPUs (AMD EPYC)."]}